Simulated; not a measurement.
{"formula": "KNaVO3", "space_group": "C2/c", "property": "refractive index and optical absorption", "method": {"name": "r²SCAN+U by independent particles, moved to HSE06's gap, without excitons, local fields, phonons or spin–orbit coupling", "program": "dft", "known_error": "We have no test on magnets, and in our tests on 54 other crystals with direct gaps over 1.2 eV, it missed the refractive index measured below the gap by 3% on average."}, "notes": ["In a magnet one shift for all transitions is crude, and those within an ion's own shell, which colour many such crystals, are missing.", "The onsets share the error of HSE06's gap. In our tests on seven magnetic oxides of Ti or V, HSE06's gap was 0.9 to 2.2 eV wider than the measured one.", "Coordinates of k are in the reciprocal axes of the conventional cell.", "The remaining notes are on the crystal's structure and ground state.", "r²SCAN+U can choose the wrong magnetic order, or give one to a crystal that really has none.", "A U can give moments to a compound with one d electron that really has none, as it does the metal SrVO₃, and VO₂, whose ions really pair."], "caution": "The crystal's structure or ground state is in some doubt; see the notes after the results.", "values": {"refractive_index_at_long_wavelengths": 1.81, "electronic_permittivity": 3.27, "refractive_index_at_589_nm": 1.84, "refractive_index_at_589_nm_by_polarisation": {"along a": 1.74, "perpendicular to the ab plane": 1.87, "along b": 1.92}, "birefringence_at_long_wavelengths": 0.165, "birefringence_at_589_nm": 0.178, "abbe_number": 29, "onset_of_direct_absorption_at_1_per_μm_eV": 3.33, "onset_above_band_gap_eV": 0.1, "onset_of_direct_absorption_at_10_per_μm_eV": 4.4, "direct_absorption_at_589_nm_per_μm": 0, "efficiency_of_an_ideal_solar_cell_0.5_μm_thick_by_direct_absorption_percent": 1.4}, "structure": {"cell": {"a": 5.727, "b": 10.829, "c": 5.412, "beta": 99.27}, "sites": [["K", "4e", 0, 0.239, 0.25], ["Na", "4e", 0, 0.9265, 0.25], ["V", "4e", 0, 0.556, 0.25], ["O", "4e", 0, 0.7136, 0.25], ["O", "8f", 0.2096, 0.4692, 0.4908]], "relaxed_in": "r²SCAN+U (U = 1 eV on V)", "starting_structure": "a calculated one from the Alexandria database"}, "ground_state": {"method": "r²SCAN+U", "program": "dft", "energy_above_hull_meV_per_atom": 20, "magnetic_order": "ferromagnetic", "kind_of_order_is_decided_in_this_method": false}, "notes_on_the_results": {"notes": ["Every transition is moved up by 1.58 eV, which makes the least direct gap 3.26 eV, as in HSE06. The band gap in HSE06 is 3.23 eV, and without phonons nothing is absorbed between the two.", "The transition across r²SCAN+U's least direct gap, at a point near k = (0.59, 0.03, −0.29), is weak: its Kane energy 2|p|²/m is 0.01 eV, as a mean over polarisations. No transition at that point up to 3.0 eV higher has a mean Kane energy of 1 eV.", "Some polarisation reaches 1 per μm at 3.28 eV, and each has done so by 3.50 eV. But they don't all reach it at once until 4.34 eV.", "Up to 10 eV, the mean ε₂, smoothed by 0.1 eV, has peaks of 0.98 at 4.5 eV, 1.4 at 5.8 eV, 4.2 at 7.4 eV and 5.1 at 8.4 eV.", "The remaining notes are on the crystal's structure and ground state.", "The magnetic order is undecided, since the lowest states are too close to rank with confidence.", "The gap depends on the order: in r²SCAN+U and on the same k-points, another state, with opposed spins and no net moment, has a gap that is 0.10 eV wider."]}, "run_times": {"this_property": ["HSE06 single point with band energies (12 atoms, 45 k-points, bands at 10 k-points, spin-polarised): 28 s on 16 vCPUs (Intel Xeon).", "r²SCAN+U single point with independent-particle optics (12 atoms, 256 k-points, 97 bands, k·p interpolation between the k-points, spin-polarised): 32 s on 16 vCPUs (AMD EPYC).", "r²SCAN+U single point with independent-particle optics (12 atoms, 256 k-points, 1 k-point for the optics, 28 empty bands, spin-polarised): 28 s on 16 vCPUs (Intel Xeon).", "Together these used 23 vCPU-minutes."]}}